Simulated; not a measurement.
{"film": "Ti5Si3", "face": "Ti₅Si₃(0001)", "precursor": "Ti(C6H6)2", "co_reactants": ["SiH2Cl2"], "abbreviations": {"C6H6": "benzene, C6H6"}, "about": "A calculated cycle of thermal atomic layer deposition (ALD), in growth on one face of the film itself, so it says nothing of nucleation on another material. Its values are calculated, and use a measurement only where they say so. The precursor and the process may never have been tried, and volatility wasn't calculated. * marks an adsorbed species, (g) a gas and (s) a solid. Formulas show which atoms are joined, and no multiple bonds.", "caveat": "In rev-vdW-DF2's tests of this slab with Cl, CO and an adatom, a finer k-mesh than the energies' moved an energy of adsorption by up to 0.005 eV (0.2%), and more held layers by 0.08 eV (3.8%), where the percentages are of those energies' mean size. The moments lie in the slab's held underside, and the calculated crystal has none. They vary by a few μB a cell with the method and the k-mesh, at little cost in energy. r²SCAN+rVV10 would make the clean slab a stronger magnet, and 10 meV an atom lower than without spin, but that state isn't used.", "series": ["Thermal ALD on Ti₅Si₃(0001) with SiH2Cl2, in which the metal's precursor changes", "Thermal ALD on Ti₅Si₃(0001) from Ti(C6H6)2, in which the co-reactant changes", "Thermal ALD from Ti(C6H6)2 and SiH2Cl2, in which the film or its face changes"], "conditions": "Ti(C6H6)2 at 10 Pa for 2 s, then SiH2Cl2 at 100 Pa for 10 s, each followed by 5 s in vacuum.", "method": {"slab": "The slab was cut from the crystal at rev-vdW-DF2's lattice (a = 7.444, c = 5.105 Å), and is 7.7 Å thick, with its lowest 53% of atoms held and Si and Ti outermost. In rev-vdW-DF2 it had the lowest surface energy of 13 endings of 3 low-index faces that aren't polar, each in its smallest cell, at chemical potentials midway between those of the film's equilibria with its two neighbouring solids. It's a magnet in rev-vdW-DF2, with up to 0.3 μB on an atom, and the learned potentials that proposed its structures take no spin.", "dft": "Plane-wave PAW DFT in our DFT code. Each adsorbed fragment and each step was calculated alone on a slab about 11 to 14 Å wide. Learned potentials proposed poses and paths, and rev-vdW-DF2 gave the structures and the adsorbates' harmonic vibrations. r²SCAN+rVV10, optB88-vdW and RPBE are single points on those. optB88-vdW is close kin to rev-vdW-DF2, so their agreement shows little. RPBE has no dispersion, and can leave a molecule unbound on those structures, which acts as a false barrier to its landing, so its kinetics means little for bulky precursors. r²SCAN+rVV10 would make this slab a magnet, so for states with a moment it ran without spin, and rev-vdW-DF2's change with spin was added. ", "network": "The steps were listed by rule: the loss of each ligand, the scissions of small fragments, chosen transfers of H and of ligands, and the ways to volatile products. A step outside that list may be faster. A metal complex or silane that any of our cycles doses is taken only in the pose in which it lands, even where a step makes it on the face. Some have a form that is lower by 0.2 to about 2 eV, so such a step can be far too slow. A larger ligand breaks down only by the one or two routes that a rough search with the learned potential PET-MAD found easiest, and takes H in one order. That choice matters: for one Ru precursor, adding other cycles' carbon fragments cut the growth 7 to 600 times, and the precursor's own deposition thousands of times.", "rates": "Harmonic transition-state theory, on the adsorbates' own modes less a saddle's lowest, with those under 50 cm⁻¹ raised to that, and ideal gases with their full entropy. There's no tunnelling, and equivalent paths count once. Diffusion and a molecule's landing in its adsorbed state are assumed to have no barrier. An atom joins or leaves a solid, with no barrier, as a bare adatom. On a flat face a lone one usually lies well above the solid, so the last ligand may leave more easily at a real step or island. A metal atom can also do so with one of the face's O, as at a kink, and in a further run with one halogen. Either can give etching, which may or may not be real. Where DFT's layers of a compound film's own elements, or of Al or Zn, gather into islands, atoms also pass straight between those and the solids, which can speed etching as well as growth, though a step's values are a lone adatom's. Other atoms first have to leave theirs.", "simulation": "Our own mean-field rate equations, with 15 sites a nm² and nothing fitted to measurements, ran from the clean face for up to 100 cycles. Residues can go on building up for thousands, so even a growth that isn't marked as still changing may later fall, or stop. By-products never return, one with a metal, Si or B but no C or H leaves no faster than its vapour pressure in that functional allows (where it isn't also a reactant, and the calculated solids and 100 Pa of O2 can make it up; RPBE's is often many powers of ten above the others', and can give false etching), and the face keeps its structure. In a cycle, residues stay on top and block the face, and a solid that their chemical potentials favour is only noted. The precursor was also run by itself, on the steps that all its cycles on this face share, and once more with its metal's carbides, nitrides, oxides and phosphides free to grow and one atomic layer of the film within reach. Any carbon of its own can also become graphite, with no barrier, in a third such run, and in no other. In those three its own O, and its N except on a nitride, are crowded as its other fragments are. No other solid has a surface of its own, so the model can miss the growth of an oxide that ends a real window. The cycles ended sooner only where they repeated exactly, or were very slow to integrate. Any others are marked as still changing if their deposit varied by over 5% plus 0.005 atoms a nm² in the last 30, unless they swing. A swing's mean can depend on the time steps. The metal and each calculated compound of the film's two elements can grow, with no barrier to nucleation or to mixing, though a bare metal atom reaches a compound only through its pure solid, and one atomic layer of the earlier film can react in each cycle, or in the whole of a reactant's run by itself. Many windows rest on that depth. Si or B that nothing takes up stays adsorbed, so its dose limits itself by assumption. Bare foreign adatoms that are under 1e-20 a site name no solid, unless the face also holds islands of them, or bare carbon chains.", "crowding": "A fragment's binding weakens as in DFT's layers of it, or of one with the same two or more atoms other than H, and steeply beyond the densest, which a small cell can make too sharp for a large ligand. Any other, and NH3, is raised by the layer's spreading pressure times its van der Waals footprint, and if it's volatile by at most its binding. Any attraction in DFT's layers is left out, unless single atoms gather into islands. A gas with a calculated vapour pressure counts as volatile above 1e-4 Pa, a sharp switch that can itself start or stop the growth. Only this cycle's own layers lend their curves, so another cycle on this face may crowd the same fragment differently. A molecule that may lie on top of the layer takes almost no room, so one that evaporates slowly can pile up past a layer. A metal complex's saddle is raised as its reactants are, and any other by the mean of its two sides. There are no hydrogen bonds between unlike species, so NH3 and H2O are hindered too much. In 5678 of our rev-vdW-DF2 calculations of a fragment or a saddle in a layer of another, made after this rule was chosen, the mean rise was 0.52 eV, and 0.80 eV by this rule, whose mean error was 0.50 eV (77% of the rises' mean size). 40% of those layers were of O, CO, Cl or F, and 75% on pure metals. A full layer can jam, since a step's products need their whole size in it, which can give a false lack of growth. Growth can be very sensitive to those sizes: making one residue 7% smaller cut one cycle's a hundredfold, and giving fragments that differ only in H their own sizes, in place of one, moved some onsets by over 200 K, in several functionals alike. The model also assumes that H crowds only H, that bare metal atoms crowd only each other, that a co-reactant's own O, N, halogen, Si, B, Al or Zn species crowd only each other (but for O beside a halide or oxide precursor), and that all the rest crowd each other. In DFT's layers those groups do crowd each other. The assumption stands in for a real layer's defects and for reactions on top of it, so the groups' amounts can add up to more than a real face holds. One further run has a single group. Where a layer was calculated in two cells, and its lone fragment binds more strongly in the wider one than in the narrower, that gain is left out, as is any smaller repulsion."}, "checks_against_measurements": ["This model missed our pass mark against published processes (70% of each outcome right, and temperatures within 50 K, better than guessing their median and 75% in order). So did an earlier version, whose cases guided its changes. It ran at its own doses, on flat faces, and is fitted to no case, but wasn't built blind to any. Growth counted, self-limited or not, at any temperature that the paper tried, unless one foreign solid stayed favoured. The figures are rev-vdW-DF2's. Its new cases are too few for a pass. Of 6 processes that grew the metal, it grew it in 3, but all of those are just old cases with one more dose. In 6 that grew an oxide or a nitride, it grew no metal, but nothing else either. For 7 precursors, its temperatures of decomposition were a mean 219 K from the published ones (42% of the absolute temperature; +162 K with its sign), or 120 K (23%; +40 K) if their carbon can become graphite, against 85 K for guessing their median. Many of the published ones are only upper bounds, and one is disputed. On the old cases, which are no test of the changes, it grew the metal in 19 of the 24 that did (RPBE in 4, and rev-vdW-DF2 in 2 if every adsorbate crowds every other), and wrongly in 3 of the 11 that didn't. It was off by 78 K (16%; +58 K) in 18 lowest reported temperatures of growth, against 47 K for guessing, and by 267 K (50%; +255 K) in 8 of decomposition, or 126 K (24%; +37 K) with graphite, against 86 K. Temperatures outside 50 to 650 °C count as those ends, and without graphite 9 of the 15 precursors didn't decompose below 650 °C. Most of the processes that grew the metal burn the ligands of Ru, Rh or Ir, and none confirms the model's growth from a chloride, or of a silicide or an aluminide.", "The model also missed our pass mark on published processes for Co, Cu, Ni, Pt, W and four nitrides, with no silicide or aluminide among them. They were listed beforehand, but the model was then changed after runs on closely related cycles, and a few weren't calculated. In rev-vdW-DF2 it grew the metal in 13 of 15 that did (7 if every adsorbate crowds every other, and 4 in RPBE), though two of those were only a Cu precursor's own decomposition. The count stayed at 13 until more of nitrogen's steps were added, which made it 14, but that came after these results had been seen, so the gain is no test. It grew the metal in just 2 of 12 more that had been set aside as poorer tests. It grew a conducting nitride in 2 of 10 that did, and only from 450 °C. Of 28 that gave an oxide, another nitride or nothing, it wrongly grew the conductor in 11 (4 with that crowding), and nothing in 14. With O₂ or O₃ as the only co-reactant, all 12 processes of Co, Cu, Ni and W really gave oxides, but it gave the metal in 7. It was off by a mean 122 K (23% of the absolute temperature; +89 K with its sign) in 11 lowest reported temperatures of growth, most of all on the nitrides, against 79 K for guessing their median. In 11 temperatures of decomposition, many only bounds and none on Cu or Ni, it was off by 264 K (51%; +264 K), or 135 K (26%; +84 K) with graphite, against 66 K. Those figures count as 650 °C the 2 that didn't grow below that, and the 7 that didn't decompose (1 with graphite).", "Against the tabulated enthalpies of 26 whole reactions of 12 precursors (halides, carbonyls and RuO₄), for each molecule of precursor, the mean absolute error was 1.57 eV (47% of the mean size) in rev-vdW-DF2, 1.59 (47%) in r²SCAN+rVV10, 1.94 (57%) in optB88-vdW and 1.76 (52%) in RPBE. Every one was too far uphill in every method, so the methods' spread doesn't show this error. VASP repeated three of them in all but RPBE, and was a further 0.05 to 0.36 eV uphill (2% to 13% of the error). In rev-vdW-DF2, 93 differences between them of over 0.3 eV (5.1 on average) were 15% off, and 95% had the right sign. So rev-vdW-DF2 missed our pass mark (0.5 eV and 15%). For 3 that burn two precursors' ligands, the mean absolute error was 5.53 eV (8.9% of the mean size) in rev-vdW-DF2, 4.46 (7.1%) in r²SCAN+rVV10, 5.67 (9.1%) in optB88-vdW and 4.88 (7.8%) in RPBE. So rev-vdW-DF2 missed our pass mark (the same).", "Against 15 barriers of small molecules on Ru, Rh, Ir and NiAl, derived from measurements (three are those of functionals that match molecular beams, one of them RPBE), the mean absolute error was 0.41 eV (46% of the mean size) in rev-vdW-DF2, 0.50 (55%) in r²SCAN+rVV10, 0.35 (39%) in optB88-vdW and 0.16 (18%) in RPBE. On average rev-vdW-DF2 put the 7 from the gas 0.56 eV (77%) too low, the 5 splittings on the surface 0.29 eV (31%) too low and the 3 recombinations 0.28 eV (22%) too high. In rev-vdW-DF2, 29 differences between them of over 0.2 eV (0.87 on average) were 58% off, and 86% had the right sign. So rev-vdW-DF2 missed our pass mark (0.2 eV and 25%, with differences under 50% off and 85% right in sign). RPBE met it. Trends between faces are barely tested. No measured case had a halogen, a precursor or a large ligand, or was on Mo or a silicide.", "Against 9 binding energies of H, O and small molecules on Ru, Rh and Ir, derived from measurements, the mean absolute error was 0.33 eV (29% of the mean size) in rev-vdW-DF2, 0.49 (43%) in r²SCAN+rVV10, 0.33 (29%) in optB88-vdW and 0.29 (25%) in RPBE. In rev-vdW-DF2, all of them were too strong. RPBE's error is mostly that of NH₃ and two alkanes, which it binds too weakly or not at all. In rev-vdW-DF2, 7 differences between them of over 0.2 eV (0.61 on average) were 25% off, and 100% had the right sign. So rev-vdW-DF2 missed our pass mark (0.2 eV and 25%, with differences under 50% off and 85% right in sign). Trends between faces are barely tested. No measured case had a halogen, a precursor or a large ligand, or was on Mo or a compound."], "this_network": {"fragments": 68, "steps": {"with a saddle": 74, "with no saddle on their lowest proposed path": 8, "with an estimated top": 1, "dropped, since a fragment of theirs falls apart by itself": 1}, "layers": 13}, "how_steps_are_given": "Each functional's list is the reaction energy and the barrier (electronic, in eV), and log10 of the rate constant per second at 200, 300 and 400 °C. All are for the bare face, and count from reactants that lie apart, so crowding changes them. A rate is the constant times each reactant's coverage, and a landing's is for one site at its dose's pressure. The bonds and the prefactor are rev-vdW-DF2's, and the prefactor goes with the electronic barrier at 300 °C. The lists of fastest steps rank only scissions, chosen transfers and desorption, and not additions or most other reverse steps, which may be faster.", "cycle": {"simulation": "rev-vdW-DF2's at 400 °C", "outcome": "etching; a dose converts or removes nearly all of the main solid within reach, so the amounts may depend on that assumed depth", "route": "A closed route for one unit of film, which doesn't run at any useful rate. It's pieced together from the commonest steps in any of that simulation's cycles, with a preference for taking up a co-reactant and for ordinary by-products.", "net": {"reaction": "5 Ti(C6H6)2(g) + 9 SiH2Cl2(g) → Ti5Si3(s) + 10 C6H6(g) + 6 SiHCl3(g) + 6 H2(g)", "electronic energy, and free energy at 200, 300 and 400 °C with each gas at 1 bar, in eV": {"rev-vdW-DF2": [-6.43, -10.88, -11.78, -12.67], "r²SCAN+rVV10": [-6.32, -10.76, -11.66, -12.56], "optB88-vdW": [-6.25, -10.7, -11.59, -12.49], "RPBE": [-8.31, -12.75, -13.65, -14.55]}, "agreement": "The functionals agree on the sign at 300 °C, where they differ by up to 2.06 eV, or 17% of its mean size.", "by_other_methods": {"about": "Enthalpy at 298 K, partly from measurement. The gases and the solid's free atoms are in each method, in Gaussians, with rev-vdW-DF2's vibrations. The atoms condense by their elements' measured enthalpies of sublimation (CRC Handbook, 2000), and a compound forms from its elements in rev-vdW-DF2. It has no spin–orbit coupling, whose lowering of a heavy atom would put deposition further downhill. No rate or simulation uses it. Against the tabulated enthalpies of 12 reductions of gaseous halides and oxides by H₂, the mean absolute error was 0.46 eV (20% of the mean size) in ωB97M-V, 0.55 (23%) in ωB97M(2) and 0.35 (15%) in CCSD(T). So ωB97M-V missed our pass mark (0.5 eV and 15%). On the 26 reactions by which the slabs' methods were checked, the mean absolute error was 0.72 eV (21% of the mean size) in ωB97M-V, 0.85 (25%) in ωB97M(2) and 0.32 (9.4%) in CCSD(T). On the 3 that burn ligands, the mean absolute error was 1.68 eV (2.7% of the mean size) in ωB97M-V, 1.68 (2.7%) in ωB97M(2) and 0.32 (2.1%) in CCSD(T) (on the 1 that gave a value). No scored case had Rh or Ir.", "enthalpy_at_25_°C_eV": {"CCSD(T)": -6.25, "ωB97M-V": -11.05, "ωB97M(2)": -7.11}}}, "doses": [{"dose": "Ti(C6H6)2", "sum": "5 Ti(C6H6)2(g) + 3 Si* → Ti5Si3(s) + 10 C6H6(g)", "steps": [{"step": "Ti(C6H6)2(g) → Ti(C6H6)2*", "times": "5", "rev-vdW-DF2": [-2.57, 0.0, 3.8, 3.7, 3.7], "r²SCAN+rVV10": [-2.69, 0.0, 3.8, 3.7, 3.7], "optB88-vdW": [-2.52, 0.0, 3.8, 3.7, 3.7], "RPBE": [-0.5, 0.0, 3.1, 2.3, 1.7]}, {"step": "Ti(C6H6)2* → Ti(cyclo[CCHCHCHCHCH])(C6H6)* + H*", "times": "5", "rev-vdW-DF2": [-2.62, 0.14, 12.8, 12.8, 12.8], "r²SCAN+rVV10": [-2.72, 0.12, 13.0, 13.0, 13.0], "optB88-vdW": [-2.42, 0.21, 12.0, 12.2, 12.3], "RPBE": [-1.85, 0.33, 10.7, 11.1, 11.4], "bonds_at_the_saddle": "C–H 1.43 Å", "log10_prefactor": 14.0}, {"step": "Ti(cyclo[CCHCHCHCHCH])(C6H6)* → Ti(C6H6)* + cyclo[CCHCHCHCHCH]*", "times": "5", "rev-vdW-DF2": [0.23, 1.46, -3.6, -0.7, 1.4], "r²SCAN+rVV10": [0.27, 1.55, -4.5, -1.5, 0.7], "optB88-vdW": [0.25, 1.33, -2.3, 0.4, 2.3], "RPBE": [0.06, 1.0, 1.3, 3.3, 4.8], "bonds_at_the_saddle": "Ti–C 2.53 Å", "log10_prefactor": 12.1}, {"step": "Ti(C6H6)* → Ti* + C6H6*", "times": "10", "rev-vdW-DF2": [0.37, 0.92, 3.0, 4.7, 5.9], "r²SCAN+rVV10": [0.45, 1.08, 1.2, 3.3, 4.7], "optB88-vdW": [0.41, 0.94, 2.7, 4.5, 5.8], "RPBE": [0.44, 1.05, 1.6, 3.6, 5.0], "bonds_at_the_saddle": "Ti–C 3.10 Å", "log10_prefactor": 12.8}, {"step": "C6H6* → C6H6(g)", "times": "10", "rev-vdW-DF2": [1.93, 1.93, -3.7, -0.1, 2.3], "r²SCAN+rVV10": [2.06, 2.06, -5.0, -1.2, 1.4], "optB88-vdW": [1.8, 1.8, -2.3, 1.0, 3.3], "RPBE": [0.38, 0.38, 12.9, 13.1, 13.1], "log10_prefactor": 16.9}, {"step": "Ti* + cyclo[CCHCHCHCHCH]* → Ti(cyclo[CCHCHCHCHCH])*", "times": "5", "note": "Its lowest proposed path only rose, with no saddle, so the barrier is a lower bound for that path.", "rev-vdW-DF2": [-0.35, 0.69, 6.4, 7.7, 8.6], "r²SCAN+rVV10": [-0.39, 0.68, 6.5, 7.7, 8.6], "optB88-vdW": [-0.33, 0.6, 7.4, 8.5, 9.2], "RPBE": [-0.23, 0.47, 8.8, 9.6, 10.2], "log10_prefactor": 13.7}, {"step": "Ti(cyclo[CCHCHCHCHCH])* + H* → Ti(C6H6)*", "times": "5", "rev-vdW-DF2": [0.8, 1.56, -3.3, -0.2, 1.9], "r²SCAN+rVV10": [0.77, 1.58, -3.5, -0.4, 1.7], "optB88-vdW": [0.66, 1.45, -2.0, 0.8, 2.7], "RPBE": [0.41, 0.97, 3.1, 5.0, 6.4], "bonds_at_the_saddle": "C–H 1.55 Å", "log10_prefactor": 13.5}, {"step": "Ti* → Ti(s)", "times": "5", "reaction_energy_eV": {"rev-vdW-DF2": 0.0, "r²SCAN+rVV10": -0.03, "optB88-vdW": -0.03, "RPBE": 0.03}}, {"step": "5/4 Ti(s) + Si* → 1/4 Ti5Si4(s)", "times": "4", "reaction_energy_eV": {"rev-vdW-DF2": -1.54, "r²SCAN+rVV10": -1.71, "optB88-vdW": -1.47, "RPBE": -1.63}}, {"step": "Ti5Si4(s) → Ti5Si3(s) + Si*", "reaction_energy_eV": {"rev-vdW-DF2": 0.73, "r²SCAN+rVV10": 0.78, "optB88-vdW": 0.71, "RPBE": 0.79}}]}, {"dose": "SiH2Cl2", "sum": "9 SiH2Cl2(g) → 6 SiHCl3(g) + 6 H2(g) + 3 Si*", "steps": [{"step": "SiH2Cl2(g) → SiH2Cl2*", "times": "9", "rev-vdW-DF2": [-2.7, 0.0, 4.9, 4.9, 4.8], "r²SCAN+rVV10": [-2.83, 0.0, 4.9, 4.9, 4.8], "optB88-vdW": [-2.6, 0.0, 4.9, 4.9, 4.8], "RPBE": [-1.68, 0.0, 4.9, 4.9, 4.8]}, {"step": "SiH2Cl2* → SiHCl2* + H*", "times": "6", "rev-vdW-DF2": [-1.22, 0.4, 9.1, 9.7, 10.2], "r²SCAN+rVV10": [-1.27, 0.44, 8.5, 9.3, 9.8], "optB88-vdW": [-1.19, 0.41, 8.9, 9.6, 10.1], "RPBE": [-1.01, 0.44, 8.5, 9.3, 9.8], "bonds_at_the_saddle": "Si–H 2.19 Å", "log10_prefactor": 13.2}, {"step": "SiH2Cl2* → SiH2Cl* + Cl*, with no saddle by assumption", "times": "3", "note": "Many starts of SiH2Cl2* fell apart as they relaxed on the learned potential PET-MAD, so the simulation lets it split and rejoin with no saddle, beside any path that has one. DFT didn't test that.", "reaction_energy_eV": {"rev-vdW-DF2": -1.69, "r²SCAN+rVV10": -1.73, "optB88-vdW": -1.67, "RPBE": -1.35}}, {"step": "SiH2Cl* → SiHCl* + H*", "times": "3", "rev-vdW-DF2": [-0.84, 0.37, 9.3, 9.9, 10.4], "r²SCAN+rVV10": [-0.84, 0.53, 7.6, 8.6, 9.2], "optB88-vdW": [-0.83, 0.37, 9.3, 10.0, 10.4], "RPBE": [-0.76, 0.51, 7.8, 8.7, 9.4], "bonds_at_the_saddle": "Si–H 2.04 Å", "log10_prefactor": 13.2}, {"step": "SiHCl* → SiH* + Cl*", "times": "3", "note": "Its lowest proposed path only rose, with no saddle, so the barrier is a lower bound for that path.", "rev-vdW-DF2": [-1.1, 0.15, 11.4, 11.7, 11.9], "r²SCAN+rVV10": [-1.14, 0.19, 11.0, 11.3, 11.6], "optB88-vdW": [-1.07, 0.12, 11.7, 11.9, 12.1], "RPBE": [-0.89, 0.15, 11.4, 11.7, 11.9], "log10_prefactor": 13.0}, {"step": "SiHCl2* + Cl* → SiHCl3*", "times": "6", "rev-vdW-DF2": [1.95, 2.0, -8.0, -4.2, -1.5], "r²SCAN+rVV10": [2.05, 2.16, -9.7, -5.6, -2.7], "optB88-vdW": [1.89, 1.91, -7.0, -3.4, -0.9], "RPBE": [1.64, 1.82, -6.0, -2.6, -0.2], "bonds_at_the_saddle": "Cl–Si 2.46 Å", "log10_prefactor": 13.4}, {"step": "SiHCl3* → SiHCl3(g)", "times": "6", "rev-vdW-DF2": [2.62, 2.62, -10.5, -5.7, -2.4], "r²SCAN+rVV10": [2.68, 2.68, -11.1, -6.3, -2.9], "optB88-vdW": [2.58, 2.58, -10.0, -5.3, -2.1], "RPBE": [1.41, 1.41, 2.5, 4.9, 6.6], "log10_prefactor": 17.3}, {"step": "SiH* → Si* + H*", "times": "3", "rev-vdW-DF2": [-0.9, 0.25, 10.6, 11.0, 11.3], "r²SCAN+rVV10": [-0.99, 0.23, 10.7, 11.1, 11.4], "optB88-vdW": [-0.88, 0.27, 10.3, 10.7, 11.1], "RPBE": [-0.83, 0.26, 10.5, 10.9, 11.2], "bonds_at_the_saddle": "Si–H 2.11 Å", "log10_prefactor": 13.2}, {"step": "2 H* → H2*", "times": "6", "rev-vdW-DF2": [2.3, 2.41, -12.1, -7.6, -4.4], "r²SCAN+rVV10": [2.49, 2.59, -14.1, -9.2, -5.8], "optB88-vdW": [2.28, 2.4, -12.1, -7.5, -4.4], "RPBE": [2.16, 2.29, -10.9, -6.5, -3.5], "bonds_at_the_saddle": "H–H 0.84 Å", "log10_prefactor": 13.6}, {"step": "H2* → H2(g)", "times": "6", "rev-vdW-DF2": [0.38, 0.38, 10.9, 11.4, 11.8], "r²SCAN+rVV10": [0.42, 0.42, 10.5, 11.1, 11.5], "optB88-vdW": [0.36, 0.36, 11.2, 11.7, 12.0], "RPBE": [0.17, 0.17, 13.0, 13.1, 13.1], "log10_prefactor": 14.8}]}]}, "competing_reactions": {"fastest_steps_of_each_reactant_and_ligand": {"Ti(C6H6)2*": [{"step": "Ti(C6H6)2* → Ti(cyclo[CCHCHCHCHCH])(C6H6)* + H*", "values": "as above"}, {"step": "Ti(C6H6)2* → Ti(C6H6)* + C6H6*", "rev-vdW-DF2": [-1.55, 0.71, 6.0, 7.3, 8.1], "r²SCAN+rVV10": [-1.62, 0.72, 5.9, 7.2, 8.1], "optB88-vdW": [-1.43, 0.72, 5.9, 7.2, 8.1], "RPBE": [-1.17, 0.77, 5.4, 6.7, 7.7], "bonds_at_the_saddle": "Ti–C 2.39 Å", "log10_prefactor": 13.5}, {"step": "Ti(C6H6)2* → Ti(C6H6)2(g)", "rev-vdW-DF2": [2.57, 2.57, -8.5, -3.7, -0.4], "r²SCAN+rVV10": [2.69, 2.69, -9.8, -4.8, -1.3], "optB88-vdW": [2.52, 2.52, -7.9, -3.3, 0.0], "RPBE": [0.5, 0.5, 13.0, 13.1, 13.1], "log10_prefactor": 18.9}], "SiH2Cl2*": [{"step": "SiH2Cl2* → SiH2Cl* + Cl*", "rev-vdW-DF2": [-1.69, 0.06, 12.3, 12.4, 12.5], "r²SCAN+rVV10": [-1.73, 0.09, 12.0, 12.1, 12.2], "optB88-vdW": [-1.67, 0.05, 12.4, 12.5, 12.6], "RPBE": [-1.35, 0.06, 12.3, 12.4, 12.4], "bonds_at_the_saddle": "Cl–Si 2.74 Å", "log10_prefactor": 12.9}, {"step": "SiH2Cl2* → SiHCl2* + H*", "values": "as above"}, {"step": "SiH2Cl2* → SiH2Cl2(g)", "rev-vdW-DF2": [2.7, 2.7, -10.9, -6.0, -2.6], "r²SCAN+rVV10": [2.83, 2.83, -12.4, -7.3, -3.7], "optB88-vdW": [2.6, 2.6, -9.9, -5.2, -1.9], "RPBE": [1.68, 1.68, -0.1, 2.9, 5.0], "log10_prefactor": 17.7}], "C6H6*": [{"step": "C6H6* → cyclo[CCHCHCHCHCH]* + H*", "rev-vdW-DF2": [-0.83, 0.98, 4.3, 5.8, 6.9], "r²SCAN+rVV10": [-0.83, 1.08, 3.2, 4.9, 6.1], "optB88-vdW": [-0.74, 1.1, 3.0, 4.7, 6.0], "RPBE": [-0.62, 1.13, 2.6, 4.4, 5.7], "bonds_at_the_saddle": "C–H 1.58 Å", "log10_prefactor": 14.4}, {"step": "C6H6* → C6H6(g)", "values": "as above"}]}, "the_precursor_alone": {"about": "One dose and purge of the precursor on the clean face at 400 °C, in rev-vdW-DF2's simulation.", "gases_given_off_less_taken_up_per_nm2": {"C6H6(g)": 13, "Ti(C6H6)2(g)": -7.5, "H2(g)": 2.2}, "left_on_each_nm2": {"Ti*": 4.2, "cyclo[CCCCHCHCH]*": 2.1, "H*": 2.1}, "one_of_its_routes": "Ti(C6H6)2(g) → Ti* + 2 C6H6(g)", "steps": [{"step": "Ti(C6H6)2(g) → Ti(C6H6)2*", "values": "as above"}, {"step": "Ti(C6H6)2* → Ti(cyclo[CCHCHCHCHCH])(C6H6)* + H*", "values": "as above"}, {"step": "Ti(cyclo[CCHCHCHCHCH])(C6H6)* → Ti(C6H6)* + cyclo[CCHCHCHCHCH]*", "values": "as above"}, {"step": "Ti(C6H6)* → Ti* + C6H6*", "times": "2", "values": "as above"}, {"step": "C6H6* → C6H6(g)", "times": "2", "values": "as above"}, {"step": "Ti* + cyclo[CCHCHCHCHCH]* → Ti(cyclo[CCHCHCHCHCH])*", "values": "as above"}, {"step": "Ti(cyclo[CCHCHCHCHCH])* + H* → Ti(C6H6)*", "values": "as above"}]}, "by_thermodynamics": {"about": "Each reactant's most favourable overall reaction by itself or with the film, whatever its rate, among the calculated solids and this network's gases, by rev-vdW-DF2's free energy at 300 °C.", "Ti(C6H6)2": {"reaction": "68/5 Ti5Si3(s) + Ti(C6H6)2(g) → 51/5 Ti5Si4(s) + 6 TiH2(s) + 12 TiC(s)", "electronic energy, and free energy at 200, 300 and 400 °C with each gas at 1 bar, in eV": {"rev-vdW-DF2": [-21.65, -20.61, -20.17, -19.71], "r²SCAN+rVV10": [-22.69, -21.65, -21.21, -20.75], "optB88-vdW": [-22.56, -21.52, -21.08, -20.62], "RPBE": [-13.92, -12.88, -12.44, -11.98]}, "agreement": "The functionals agree on the sign at 300 °C, where they differ by up to 8.77 eV, or 47% of its mean size."}, "SiH2Cl2": {"reaction": "13/5 Ti5Si3(s) + SiH2Cl2(g) → 11/5 Ti5Si4(s) + TiCl2(s) + TiH2(s)", "electronic energy, and free energy at 200, 300 and 400 °C with each gas at 1 bar, in eV": {"rev-vdW-DF2": [-3.36, -2.16, -1.93, -1.69], "r²SCAN+rVV10": [-3.45, -2.25, -2.01, -1.78], "optB88-vdW": [-3.49, -2.29, -2.06, -1.82], "RPBE": [-1.67, -0.47, -0.24, 0.0]}, "agreement": "The functionals agree on the sign at 300 °C, where they differ by up to 1.82 eV, or 117% of its mean size."}}, "decomposition_in_the_gas": {"method": "Single points in Gaussian bases in our DFT code, on PBE0-D3(BJ) structures, for the single steps that a search with the learned potential OrbMol-v2 found likeliest. Saddles have transition-state theory's rates, and bonds that break without one a ceiling, from rejoining at every collision. The rates are for 10 Pa of the vapour in 100 Pa of N2, and are forward ones alone, so less is lost where the products rejoin. Surfaces, chains and routes of several steps aren't counted, and can be far faster. Against 5 measured rates of silanes' and aluminium alkyls' eliminations at high pressure, the rates were off by a mean factor of 18.1 in ωB97M-V, 19.8 in PBE0-D3(BJ) and 86.0 in r²SCAN-D4. As free-energy barriers, in ωB97M-V, 8 differences between them of over 0.2 eV (0.68 on average) were 29% off, and 100% had the right sign. So ωB97M-V missed our pass mark (tenfold, with differences under 50% off and 85% right in sign). No transition metal's rate was checked, nor the slowing at low pressure. These rates aren't in the simulation.", "Ti(C6H6)2": {"fastest_at_400_°C": "Ti(C6H6)2 → Ti(C6H6) + C6H6", "doubts": ["Some of these results are doubtful; see the notes after them."], "log10 of a ceiling on the calculated channels' forward rate per second at 200, 300 and 400 °C": {"ωB97M-V": [-10.7, -5.3, -1.5], "PBE0-D3(BJ)": [-13.1, -7.3, -3.2], "r²SCAN-D4": [-14.2, -8.2, -4.0], "ωB97M(2)": [-18.5, -11.7, -7.0], "CCSD(T)": [-18.9, -12.1, -7.3]}, "notes_on_the_results": {"doubts": ["The fastest channel, Ti(C6H6)2 → Ti(C6H6) + C6H6, needs a change of spin, so its real rate may be lower by many powers of ten.", "ωB97M-V's energy of Ti(C6H6)2 → Ti(C6H6) + C6H6 is 75 kJ/mol below CCSD(T)'s 360 (both electronic), so the main value is unsure.", "The energy of Ti(C6H6)2 → Ti(C6H6) + C6H6 by ωB97M(2) lies 39 kJ/mol outside the other functionals' 286 to 318 (all electronic). Either side may be wrong."]}}, "SiH2Cl2": {"fastest_at_400_°C": "SiH2Cl2 → SiHCl + HCl", "log10 of the calculated channels' forward rate per second at 200, 300 and 400 °C": {"ωB97M-V": [-18.9, -13.3, -9.4], "PBE0-D3(BJ)": [-17.4, -12.1, -8.4], "r²SCAN-D4": [-18.2, -12.7, -8.9], "ωB97M(2)": [-19.7, -14.0, -10.0], "CCSD(T)": [-19.3, -13.6, -9.7]}}}}, "simulated_growth": {"about": "Simulated every 25 °C. Growth is the metal's atoms a nm² in the last cycle, and counts from 0.15. It's unlimited, as in chemical vapour deposition, if it's over 30 or if a dose of the precursor by itself still deposits over a quarter as much after 200 to 1,900 s of it, on the shared steps, which lack any traps or routes that this cycle's add. That deposit may then still be changing, by tenfold or more. What one reactant deposits otherwise is named at about that share, and etching is a net loss of the metal. Such rates assume an endless supply of gas. Self-limited growth needn't be saturated, since the cycle may clear the residues that stop a reactant by itself. A window is where growth is self-limited, the metal's share of the deposit is within 9 at.% of the film's, the precursor doesn't go on depositing with its residues, and no foreign solid is named. One is named only if it's favoured at the end of every dose (in unlimited growth, of the precursor's), among the elements and the incomplete set of compounds, nearly all binary, that were calculated. The face also has to hold over one atom a nm² of each of its foreign elements, even if only in whole ligands, so a solid may be favoured within a window too. Of several, the one that gains most for each of its atoms is named, though another may be more stable. Where the cycles swing, and no solid passes that test in all of them, one that passes it in over half of them is named. All four functionals put every checked deposition from a halide, a carbonyl or RuO4 too far uphill, by about half of its enthalpy's mean size, so a lack of growth, or etching, may be false even where they agree.", "doubt": "Any metal from the precursor by itself grows at this compound face's rates, though it would soon cover the face, so such growth may be false. The precursor's carbon has no sink in the model's main runs, so any that stays shuts the face, and limits the growth by assumption. A lack of deposition by the precursor alone, or a window's upper end, is therefore no sign that it's stable. In the other limit, if its carbon can also become graphite with no barrier, which may be too easy, the precursor alone still stops up to 650 °C in rev-vdW-DF2. Other residues, or fragments that don't reach bare C, can still shut the face, so that is no sign of stability either. In RPBE the equations couldn't be integrated at some temperatures up to 400 °C, which count as giving no growth. At 175 and 250 to 275 °C in RPBE the cycles don't settle, but swing, and their mean is given. Such swings need the model's uniform layer, and may not be real. In rev-vdW-DF2 at 275 to 400 °C a dose converts or removes nearly all of the main solid in the one layer within reach, so with a deeper reach it might go on.", "rev-vdW-DF2": {"outcomes": {"50 to 150 °C": "no growth of Ti5Si3, with solid TiCl3 favoured", "175 to 200 °C": "no growth of Ti5Si3", "225 to 250 °C": "etching", "275 to 425 °C": "etching; a dose converts or removes nearly all of the main solid within reach, so the amounts may depend on that assumed depth", "450 to 575 °C": "etching, with solid C favoured; a dose converts or removes nearly all of the main solid within reach, so the amounts may depend on that assumed depth", "600 to 650 °C": "etching, with solid SiC favoured; a dose converts or removes nearly all of the main solid within reach, so the amounts may depend on that assumed depth"}, "°C": [100, 150, 200, 250, 300, 350, 400], "Ti in a cycle": [0, -0.0053, -0.15, -2.2, -9.4, -9.4, -9.4], "Si in a cycle": [0, 0, -0.09, -5.6, -5.6, -5.6], "Ti from the precursor alone, with no sink for its carbon": [0, 0, 0, 0.025, 0, 0, 0], "Ti from the precursor alone, if its residues can form solids, and its carbon graphite, with no barrier": [0, 0, 0, 0.025, 0, 0, 0], "C left in broken ligands by its first dose": [8.9, 8.9, 8.9, 9.3, 12, 13, 13], "at_200_°C_where_the_cycles_give_no_growth": {"left_on_each_nm2": {"H*": 5.1, "SiH2Cl*": 4.2, "Ti(cyclo[CCHCHCHCHCH])(C6H6)*": 1.0, "Cl*": 0.89}}}, "r²SCAN+rVV10": {"outcomes": {"50 to 200 °C": "no growth of Ti5Si3, with solid TiCl3 favoured", "225 to 300 °C": "no growth of Ti5Si3", "325 to 375 °C": "etching", "400 to 450 °C": "etching; a dose converts or removes nearly all of the main solid within reach, so the amounts may depend on that assumed depth", "475 °C": "etching, with solid SiC favoured; a dose converts or removes nearly all of the main solid within reach, so the amounts may depend on that assumed depth", "500 to 575 °C": "etching, with solid C favoured; a dose converts or removes nearly all of the main solid within reach, so the amounts may depend on that assumed depth", "600 to 650 °C": "etching, with solid SiC favoured; a dose converts or removes nearly all of the main solid within reach, so the amounts may depend on that assumed depth"}, "°C": [100, 150, 200, 250, 300, 350, 400], "Ti in a cycle": [0, 0.014, 0.052], "Si in a cycle": [0, 0.013, 0.051], "Ti from the precursor alone, with no sink for its carbon": [0, 0, 0, 0, 0, 0], "Ti from the precursor alone, if its residues can form solids, and its carbon graphite, with no barrier": [0, 0, 0, 0, 0, 0], "still_changing_in_the_last_cycle": "150 and 250 °C", "earlier_cycles_that_did_grow_where_the_last_doesn't,_if_ten_or_more": {"250 °C": 31, "275 °C": 14}, "C left in broken ligands by its first dose": [8.9, 8.9, 8.9, 8.9, 9.8, 12, 12], "at_300_°C_where_the_cycles_give_no_growth": {"left_on_each_nm2": {"H*": 4.3, "SiH2Cl*": 2.5, "cyclo[CCCHCHCHCH]*": 1.9, "Cl*": 1.4}, "most_limiting_step": "Ti(C6H6)2* → Ti(C6H6)* + C6H6*, in the dose and purge of Ti(C6H6)2. Its barrier on the bare face is 0.72 eV. Made ten times faster both ways, it raises the growth a few cycles later from -0.14 to 0.54, the most of 16 tried that pile up no residue. Over the last 20 of 200 more cycles the mean growth is 0.55 with that haste, and -0.14 without."}}, "optB88-vdW": {"outcomes": {"50 to 150 °C": "no growth of Ti5Si3, with solid TiCl3 favoured", "175 °C": "no growth of Ti5Si3", "200 to 250 °C": "etching", "275 to 450 °C": "etching; a dose converts or removes nearly all of the main solid within reach, so the amounts may depend on that assumed depth", "475 to 575 °C": "etching, with solid C favoured; a dose converts or removes nearly all of the main solid within reach, so the amounts may depend on that assumed depth", "600 to 650 °C": "etching, with solid SiC favoured; a dose converts or removes nearly all of the main solid within reach, so the amounts may depend on that assumed depth"}, "°C": [100, 150, 200, 250, 300, 350, 400], "Ti in a cycle": [0, 0.013, -0.25, -4.2, -9.4, -9.4, -9.4], "Si in a cycle": [0.0051, 0.012, -0.15, -2.5, -5.6, -5.6, -5.6], "Ti from the precursor alone, with no sink for its carbon": [0, 0, 0, 0.025, 0, 0, 0], "Ti from the precursor alone, if its residues can form solids, and its carbon graphite, with no barrier": [0, 0, 0, 0.025, 0, 0, 0], "still_changing_in_the_last_cycle": "175 °C", "C left in broken ligands by its first dose": [8.9, 8.9, 9.1, 11, 12, 12, 13], "at_175_°C_where_the_cycles_give_no_growth": {"left_on_each_nm2": {"H*": 4.8, "SiH2Cl*": 2.8, "Cl*": 1.6}, "most_limiting_step": "Ti(C6H6)2* → Ti(C6H6)* + C6H6*, in the dose and purge of Ti(C6H6)2. Its barrier on the bare face is 0.72 eV. Made ten times faster both ways, it raises the growth a few cycles later from -0.023 to 0.29, the most of 23 tried that pile up no residue. Over the last 20 of 200 more cycles the mean growth is 0.1 with that haste, and -0.046 without."}}, "RPBE": {"outcomes": {"50 to 125 °C": "no growth of Ti5Si3, with solid TiCl3 favoured", "150 °C": "etching", "175 °C": "etching; a dose converts or removes nearly all of the main solid within reach, so the amounts may depend on that assumed depth", "200 to 225 °C": "no growth of Ti5Si3, with solid TiCl3 favoured", "250 °C": "etching, with solid TiCl3 favoured; a dose converts or removes nearly all of the main solid within reach, so the amounts may depend on that assumed depth", "325 to 425 °C": "the equations couldn't be integrated", "450 to 625 °C": "etching, with solid C favoured; a dose converts or removes nearly all of the main solid within reach, so the amounts may depend on that assumed depth", "650 °C": "etching; a dose converts or removes nearly all of the main solid within reach, so the amounts may depend on that assumed depth"}, "°C": [100, 150, 200, 250, 300], "Ti in a cycle": [0, -1.8, 0, -0.19, -9.4], "Si in a cycle": [0, -1.1, 0, -0.11, -5.6], "Ti from the precursor alone, with no sink for its carbon": [0.052, 0.55, 0.098, 0.027, 0], "Ti from the precursor alone, if its residues can form solids, and its carbon graphite, with no barrier": [0.052, 0.55, 0.098, 0.027, 0], "where_the_layer_swings_from_cycle_to_cycle_so_that_the_last_ones'_mean_is_given": "175 and 250 to 275 °C", "C left in broken ligands by its first dose": [9.3, 6.5, 6.5, 6.9, 7.6], "at_225_°C_where_the_cycles_give_no_growth": {"left_on_each_nm2": {"Cl*": 6.2, "H*": 2.2, "cyclo[CCCHCHCHCH]*": 2.1}}}, "rev-vdW-DF2, if every adsorbate crowds every other": {"50 to 200 °C": "no growth of Ti5Si3, with solid TiCl3 favoured", "225 °C": "no growth of Ti5Si3", "250 °C": "etching", "275 °C": "no growth of Ti5Si3", "300 to 350 °C": "etching; a dose converts or removes nearly all of the main solid within reach, so the amounts may depend on that assumed depth", "375 °C": "etching, with solid C favoured; a dose converts or removes nearly all of the main solid within reach, so the amounts may depend on that assumed depth", "400 to 500 °C": "etching; a dose converts or removes nearly all of the main solid within reach, so the amounts may depend on that assumed depth", "525 to 575 °C": "etching; a dose converts or removes nearly all of the main solid within reach, so the amounts may depend on that assumed depth; the precursor by itself deposits more if its residues can form Ti8C5", "600 to 625 °C": "etching, with solid C favoured; a dose converts or removes nearly all of the main solid within reach, so the amounts may depend on that assumed depth; the precursor by itself deposits more if its residues can form Ti8C5", "650 °C": "etching, with solid C favoured; a dose converts or removes nearly all of the main solid within reach, so the amounts may depend on that assumed depth"}, "rev-vdW-DF2, if a metal atom can join or leave the film with one halogen, as at a kink": {"50 to 125 °C": "no growth of Ti5Si3, with solid TiCl3 favoured", "150 °C": "no growth of Ti5Si3", "175 to 200 °C": "etching", "225 to 425 °C": "etching; a dose converts or removes nearly all of the main solid within reach, so the amounts may depend on that assumed depth", "450 to 575 °C": "etching, with solid C favoured; a dose converts or removes nearly all of the main solid within reach, so the amounts may depend on that assumed depth", "600 to 650 °C": "etching, with solid SiC favoured; a dose converts or removes nearly all of the main solid within reach, so the amounts may depend on that assumed depth"}}, "one_simulated_cycle": {"about": "Cycle 100 of rev-vdW-DF2's simulation at 400 °C, on each nm². Only the largest amounts are given.", "doses": [{"dose": "Ti(C6H6)2", "gases_given_off_less_taken_up": {"H2(g)": 0.33, "Ti(C6H6)2(g)": -0.12, "C6H6(g)": 0.019}, "left_after_its_purge": {"Cl*": 2.4, "H*": 2.1, "cyclo[CCCCHCHCH]*": 1.4, "C*": 0.8, "TiCl3*": 0.38}, "change_in_solids": {"TiSi(s)": 3.2, "Ti5Si3(s)": -1.9, "Ti5Si4(s)": 1.2}}, {"dose": "SiH2Cl2", "gases_given_off_less_taken_up": {"SiH2Cl2(g)": -140000, "SiHCl3(g)": 71000, "SiH3Cl(g)": 71000, "SiCl2(g)": 3000, "H2(g)": 3000, "SiH4(g)": 95, "TiCl4(g)": 9.5}, "left_after_its_purge": {"Cl*": 2.5, "H*": 2.1, "Si*": 1.8, "cyclo[CCCCHCHCH]*": 1.1, "C*": 0.81, "SiCl2*": 0.5}, "change_in_solids": {"TiSi(s)": -3.2, "Ti5Si4(s)": -1.2}}]}, "simulated_window_up_to_400_°C": {"rev-vdW-DF2": "none", "r²SCAN+rVV10": "none", "optB88-vdW": "none", "RPBE": "none", "agreement": "No functional has one.", "rev-vdW-DF2, if every adsorbate crowds every other": "none", "rev-vdW-DF2, if a metal atom can join or leave the film with one halogen, as at a kink": "none"}}